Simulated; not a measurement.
{"formula": "Ag3Sn", "space_group": "Pmmn", "property": "dilute substitutional solute", "of": {"solute": "Ge"}, "method": {"name": "r²SCAN supercell, relaxed in a fixed cell and corrected for its strain", "program": "dft", "known_error": "In pure non-magnetic metals, plain r²SCAN missed 22 measured heats of solution by 0.13 eV on average and up to 0.5, 32 changes of volume by 0.6 Å³ and up to 3.8, with transition metals' the worst, and 18 bindings with a vacancy by 0.07 eV and up to 0.2, and all three heats at saturation were 0.3 to 0.7 eV too high; no compound was checked."}, "notes": ["One atom of Ge took the place of one of Sn or Ag in a supercell of 48 atoms that repeats every 9.3 Å, and the atoms were relaxed in the fixed cell. Each of three unlike sites was calculated.", "No site between the atoms was calculated. Each relaxation kept its starting symmetry, so a lower form with less would have been missed. Zero-point motion and the entropy of vibrations are left out.", "An element's sites are numbered in the order in which the structure lists them.", "The values leave out spin–orbit coupling.", "The remaining notes are on the crystal's structure and ground state.", "r²SCAN puts grey tin, the reference for Sn, about 0.1 eV per atom too far below white tin, the metal (against the real difference in Mehl et al., arXiv:2010.07168). So a metal's formation energy can be about 0.1 eV too high for each Sn atom, as our fit to measured intermetallics also finds, with a wide scatter. That changes its energy above the hull only where elemental Sn is a competing phase."], "structure": {"origin_choice": 2, "cell": {"a": 4.801, "b": 6.005, "c": 5.219}, "sites": [["Ag", "2a", 0.25, 0.25, 0.1731], ["Ag", "4e", 0.25, 0.0004, 0.6623], ["Sn", "2b", 0.25, 0.75, 0.1679]], "relaxed_in": "r²SCAN", "starting_structure": "a measured one from the Crystallography Open Database"}, "values": {"replaces": "Sn", "heat_of_solution_from_its_element_eV": 0.49, "chemical_potential_of_the_replaced_atom_for_that_heat_from_its_element_eV": 0.0, "heat_of_solution_at_saturation_eV": 0.49, "change_of_volume_Å3_per_solute_atom": -5.5}, "ground_state": {"method": "r²SCAN", "program": "dft", "energy_above_hull_meV_per_atom": 19, "magnetic_order": "none"}, "notes_on_the_results": {"notes": ["Its heat of solution on Sn is 0.49 eV, counted from Ge (space group Fd-3m). That is for the growth of the host that favours the solute most, with a chemical potential, counted from the element at 0 K, of 0.00 eV for Sn, in equilibrium with elemental Ag. It would be 0.97 eV on Ag1 and 0.97 eV on Ag2, in the growth that favours each. None of the compounds of Ge that were calculated would form first in that growth, so the heat at saturation is the same. The higher that is, the less dissolves.", "Relaxing moves the nearest atoms: 12 Ag by 0.04 Å inwards on average. By the cell's stress and the host's bulk modulus, each atom of Ge would shrink the crystal by 5.5 Å³, or 29% of a mean atom's volume. No moment was put on the solute."]}, "run_times": {"this_property": ["Choice of a supercell: 3 s on 16 vCPUs (Intel Xeon).", "r²SCAN single point, 10 runs: from 12 s (8 atoms, 1,134 k-points) to 4.8 min (48 atoms, 189 k-points) on 16 vCPUs (AMD EPYC), summing to 17 min.", "r²SCAN relaxation in a fixed cell, 6 runs (48 atoms, 18 k-points): from 39 s (3 steps) to 59 s (4 steps) on 16 vCPUs (AMD EPYC), summing to 4.9 min.", "Together these used 5.9 vCPU-hours.", "Its runs, timed or not, include those on the perfect crystal, but not any shared ones behind its elements' energies and its competing phases."]}}